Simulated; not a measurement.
{"formula": "Ba3NiRu2O9", "space_group": "P-3m1", "property": "magnetic ordering temperature, exchange couplings and magnons", "method": {"name": "r²SCAN linear response, with a classical Monte Carlo", "program": "The DFT code and UppASD 6.0.2"}, "notes": ["The spins are turned slightly, with all the electrons free to relax, and the energy is mapped on E = −Σ J e·e over pairs of unit vectors, so a positive J favours parallel spins.", "The magnons are from linear spin-wave theory without anisotropy.", "The response leaves out the U with which the crystal was relaxed.", "The Curie–Weiss temperature is much rougher than an ordering temperature, and can have the wrong sign where couplings compete.", "A coupling's neighbours are the number of such pairs that an atom of its first site has, on average.", "An element's sites are numbered as they come in the structure.", "The remaining notes are on the crystal's structure and ground state.", "r²SCAN+U can choose the wrong magnetic order, or give one to a crystal that really has none."], "caution": "The crystal's structure or ground state is in some doubt; see the notes after the results.", "values": {"neel_temperature_K": 265, "mean_field_temperature_K": 436, "curie_weiss_temperature_K": -117, "model_keeps_the_order": true, "magnon_bandwidth_meV": 159, "fastest_magnon_speed_km_per_s": 16, "mean_spins_with_what_they_induce_μB": {"Ni": 1.92, "Ru": 2.79}, "chief_couplings": [{"pair": "Ni–Ru", "distance_Å": 4.0, "neighbours": 6, "spins": "parallel", "J_meV": 17.9}, {"pair": "Ni–Ru", "distance_Å": 8.05, "neighbours": 6, "spins": "opposed", "J_meV": 1.5}, {"pair": "Ru–Ru", "distance_Å": 4.04, "neighbours": 3, "spins": "opposed", "J_meV": -31.6}, {"pair": "Ru–Ru", "distance_Å": 5.65, "neighbours": 3, "spins": "parallel", "J_meV": -3.0}, {"pair": "Ru–Ru", "distance_Å": 5.68, "neighbours": 6, "spins": "parallel", "J_meV": -1.6}, {"pair": "Ni–Ni", "distance_Å": 5.68, "neighbours": 6, "spins": "parallel", "J_meV": -2.1}]}, "structure": {"cell": {"a": 5.678, "c": 6.966}, "sites": [["Ba", "1a", 0, 0, 0], ["Ba", "2d", "1/3", "2/3", 0.3369], ["Ni", "1b", 0, 0, 0.5], ["Ru", "2d", "1/3", "2/3", 0.83], ["O", "3e", 0.5, 0, 0], ["O", "6i", 0.1726, 0.8274, 0.6749]], "relaxed_in": "r²SCAN+U (U = 2.4 eV on Ni)", "starting_structure": "a calculated one from the Alexandria database"}, "ground_state": {"method": "r²SCAN+U", "program": "dft", "energy_above_hull_meV_per_atom": 11, "magnetic_order": "antiferromagnetic"}, "notes_on_the_results": {"notes": ["In this calculation it is an insulator. The moment on O2 (0.23 μB) counts as induced, and not as a spin. Induced moments are by Hirshfeld's partitioning.", "All of one atom's couplings add up to: Ni +86.9, Ru +123 meV. In such a sum each counts as positive where it favours this order. The model fades them out between 7 and 14 Å, and each sum is of the faded ones, though the chief couplings are given whole. In the model, parallel spins lie 57 meV per spin above this order, with the structure held.", "In the model this order is stable against every small turn, so no spiral, canting or other order lies lower.", "The response is on a k-mesh of 75 points, with a smearing of 0.05 eV.", "Moments on 4d and 5d elements, here Ru, often shrink when they're turned far, which this model leaves out.", "With the same couplings, quantum spins that all had one S would have mean-field and Curie–Weiss temperatures (S + 1)/S times as large as these classical ones. But the model's moments differ in size, and if the real spins do too, no such factor holds.", "For Cr, Mn, Fe and Ni, r²SCAN's couplings are usually too strong (judging by Alaei et al., arXiv:2504.15764). Classical spins order too low, which partly hides that in the temperature.", "The remaining notes are on the crystal's structure and ground state.", "The crystal lies 11 meV per atom above another structure of this formula, one from the Materials Project in space group P6_3/mmc.", "The crystal has moments on Ru, which has no U, and in our tests on such compounds the gap in r²SCAN+U was typically a third of HSE06's.", "The ground state leaves out spin–orbit coupling, which is strong on Ru, and can change or remove the moments, and with them the order and any gap."]}, "run_times": {"this_property": ["r²SCAN single point (30 atoms, 50 k-points, spin-polarised, light settings): 12 s on 16 vCPUs (AMD EPYC).", "r²SCAN single point with exchange couplings (30 atoms, 75 k-points, spin-polarised): 2.9 min on 16 vCPUs (Intel Xeon).", "UppASD, classical Heisenberg Monte Carlo temperature scan with the model's ground state and spin waves (6 spins and 534 couplings per cell, supercells of some thousands of spins): 2.7 min on 2 vCPUs (AMD EPYC).", "Together these used 55 vCPU-minutes."]}}